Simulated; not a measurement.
{"film": "amorphous In–Ga–Zn oxide (In:Ga:Zn = 5:1:3)", "defect": "an oxygen vacancy", "method": "Plane-wave PAW DFT in VASP 6.6.1, with the potentials In_d, Ga_d_GW, Zn, O and H, at 450 eV, in a periodic amorphous cell of about 72 metal atoms, made self-consistent at the one k-point (¼, ¼, ¼). Each run begins with a rough one in PBEsol, which in a charged cell gives a BRMIX warning, as it starts from neutral atoms. Every run is a single point at a structure that r²SCAN relaxed in our DFT code, in a cell that a learned potential had quenched. A defect's structure is a minimum from a search about one site. It needn't be the lowest there, nor its charge the stable one. The cell has one defect for about 100 O, and a uniform background cancels any charge. Its O are matched to the perfect film's by the least movement, which also names any vacant site, and a distance from the defect is from the nearest of that site and its H. The O K edge is the absorption of X-rays by one O's 1s electron, in the dipole approximation, as the mean of three polarisations. The cell is made self-consistent, without spin, with a whole 1s electron or half of one taken from that O and from the cell, in the meta-GGA r²SCAN or LAK. With that density held, the empty levels are found at four special k-points. A line's energy is its level, plus the cost in total energy of the whole hole in the same functional, plus one constant for each method, which puts crystalline ZnO's highest peak at 537.6 eV, the median of seven published spectra, which span 1.1 eV. Lines are Gaussians, 1 eV wide at half height, and there are no vibrations or excitations of a second electron. Everything is for 528 to 548 eV. The edge is where the cross-section first reaches 0.25 Mb, the mean energy is weighted by it, and a peak is a maximum that stands out by 3% of the highest. An initial-state shift is the depth of r²SCAN's 1s level with no hole, less the mean in the perfect cell. For that, the levels of the half of the atoms that lie furthest from the defect are aligned with the perfect cell's. The O is the hydroxyl's, or at a vacancy the one within 4 Å whose level the vacancy changes most, up or down. It's compared with the O at the same site of the perfect film. A film's spectrum would be the mean over all its O. In, Ga and Zn count as bonded to O within 2.65, 2.35 and 2.5 Å, and to H within 2.45, 2.2 and 2.25, and H to O within 1.3.", "film's_making": "The film is modelled by 6 cubic, periodic and stoichiometric cells of 168 atoms, with no surface and no hydrogen of their own. A learned potential cooled each from a melt, at 10 K/ps from 1,900 to 700 K, at no pressure. 2 more of this film's cells were dropped for beginning to crystallise. r²SCAN relaxed the cells to zero pressure, though a cube keeps a shear stress of about 1 GPa, and aged them: it put a vacancy (neutral, and +2) or a proton at each O, or a hydride beside each metal atom, relaxed, undid that and relaxed again, and kept any form that was over 0.04 eV lower with no O–O or metal–metal bond. A wider search can still find lower ones. A sputtered or ALD film isn't made so, and its structure may differ.", "known_errors": "At three sites in r²SCAN with a whole hole, a 3×3×3 mesh in place of the four k-points changed the cross-section by 1% on average, and moved the edge and peaks by at most 0.1 eV, though a faint peak can come or go. No larger cell was tried, and no second code has repeated a spectrum.", "lab_check": "Six measured peaks of crystalline β-Ga₂O₃, In₂O₃ and Mg(OH)₂ were compared with our nearest ones. On the scale that we had fixed beforehand, from the highest peaks of ZnO and MgO, r²SCAN's with a whole hole were 1.0 eV off on average, or 30% of the peaks' spacing, which misses our bar of 15%. That matched different peaks of MgO, so after seeing the spectra we set the scale here on ZnO alone. On it the miss is 0.5 eV (15%) with a whole hole in either functional, which is no fresh test. Half a hole does as well on the oxides, but gives no separate first peak in the hydroxide. The heights weren't checked, and we found no measured spectrum of a film like these or of a defect.", "series": "O K edges: oxygen vacancies in amorphous In–Ga–Zn oxide (In:Ga:Zn = 5:1:3)", "cell": {"name": "cell 2, site 151", "atoms_with_no_defect": "In40 Ga8 Zn24 O96", "side_Å": 12.97, "film's_density_g/cm³": 6.31}, "charge": "0", "metals_about_the_vacant_site_in_the_perfect_film": "GaZn2", "atoms_within_4_Å_of_the_defect_or_described_below,_by_their_numbers_in_this_cell,_xyz_in_Å": "the vacant site: 0.00 0.00 0.00; Ga 43: 0.62 -1.33 -0.54; Zn 64: 0.94 1.36 -0.38; Zn 67: -0.98 0.28 1.49; O 83: -0.87 -2.18 -1.32; O 162: 1.50 -2.30 0.91; O 81: -2.07 1.22 -1.61; In 8: -2.45 -0.80 -1.45; O 101: -0.83 -1.39 2.50; O 93: 1.91 -1.66 -1.84; O 122: 1.80 2.39 1.06; O 104: 2.50 1.22 -1.74; O 109: -2.66 1.24 1.46; O 136: 0.35 2.84 -1.63; Ga 42: 2.70 -1.13 1.79; Zn 51: 0.84 2.14 2.68; O 157: 1.89 -0.04 3.04; Ga 44: 2.07 -0.21 -2.92; O 153: 0.46 0.36 -3.55; O 145: -0.73 1.26 3.38; O 133: -3.41 -1.46 0.55; In 29: -0.87 1.98 -3.20; Zn 49: 0.29 -3.08 2.40; O 73: 3.87 -0.34 0.56; In 36: -3.02 2.54 -0.22", "O": "atom 93", "is": "the most changed O within 4 Å", "neighbours_(and_how_many_O_each_metal_has)": "Ga at 1.82 Å (4 O), Ga at 1.87 Å (3 O), Zn at 2.04 Å (5 O)", "from_the_defect_Å": 3.13, "in_the_perfect_film": "Ga at 1.82 Å (4 O), Ga at 1.83 Å (4 O), Zn at 2.05 Å (5 O)", "moved_from_there_Å": 0.04, "initial-state_shift_in_r²SCAN_eV": -0.12, "of_which_the_change_from_the_perfect_film_eV": -0.19, "absorption_in_the_perfect_film": {"cross-section_in_Mb_at_every_0.5_eV_from_528_eV": {"r²SCAN, whole hole": "0.00 0.00 0.00 0.00 0.00 0.00 0.02 0.07 0.14 0.24 0.39 0.57 0.71 0.81 0.85 0.99 1.31 1.37 1.21 1.05 0.82 0.67 0.61 0.53 0.43 0.40 0.42 0.41 0.40 0.42 0.42 0.40 0.36 0.32 0.32 0.31 0.33 0.35 0.33 0.32 0.34", "r²SCAN, half a hole": "0.00 0.00 0.00 0.00 0.00 0.02 0.04 0.08 0.14 0.21 0.32 0.44 0.56 0.60 0.62 0.84 1.18 1.42 1.60 1.45 1.17 1.02 0.88 0.72 0.60 0.58 0.56 0.53 0.54 0.55 0.55 0.49 0.42 0.41 0.39 0.39 0.41 0.38 0.36 0.38 0.38", "LAK, whole hole": "0.00 0.00 0.00 0.00 0.00 0.01 0.03 0.07 0.14 0.24 0.39 0.56 0.70 0.81 0.86 1.01 1.31 1.33 1.18 1.02 0.77 0.63 0.58 0.50 0.40 0.38 0.40 0.40 0.39 0.41 0.41 0.39 0.35 0.31 0.31 0.31 0.32 0.34 0.32 0.32 0.33"}, "peaks_in_eV_(and_Mb)": {"r²SCAN, whole hole": "536.3 (1.40)", "r²SCAN, half a hole": "537.0 (1.60)", "LAK, whole hole": "536.2 (1.38)"}, "edge_eV": {"r²SCAN, whole hole": 532.56, "r²SCAN, half a hole": 532.7, "LAK, whole hole": 532.54}, "mean_energy_eV": {"r²SCAN, whole hole": 538.65, "r²SCAN, half a hole": 539.1, "LAK, whole hole": 538.61}}, "absorption_with_the_defect": {"cross-section_in_Mb_at_every_0.5_eV_from_528_eV": {"r²SCAN, whole hole": "0.00 0.00 0.00 0.00 0.00 0.02 0.10 0.26 0.32 0.32 0.35 0.42 0.47 0.49 0.59 0.86 1.20 1.34 1.25 1.08 0.89 0.75 0.63 0.53 0.48 0.49 0.52 0.51 0.49 0.48 0.43 0.39 0.35 0.34 0.34 0.35 0.37 0.36 0.35 0.37 0.35", "r²SCAN, half a hole": "0.00 0.00 0.00 0.00 0.02 0.07 0.20 0.33 0.34 0.30 0.30 0.35 0.40 0.43 0.51 0.76 1.06 1.27 1.36 1.35 1.24 1.03 0.83 0.70 0.65 0.69 0.70 0.67 0.65 0.58 0.52 0.48 0.46 0.43 0.43 0.45 0.42 0.41 0.43 0.40 0.38", "LAK, whole hole": "0.00 0.00 0.00 0.00 0.00 0.02 0.12 0.27 0.31 0.32 0.36 0.43 0.47 0.48 0.60 0.88 1.20 1.32 1.20 1.01 0.83 0.70 0.60 0.50 0.45 0.47 0.51 0.50 0.48 0.47 0.43 0.38 0.34 0.33 0.34 0.35 0.37 0.35 0.34 0.36 0.34"}, "peaks_in_eV_(and_Mb)": {"r²SCAN, whole hole": "536.5 (1.34), 541.1 (0.52)", "r²SCAN, half a hole": "531.7 (0.35), 537.2 (1.37), 540.7 (0.70)", "LAK, whole hole": "536.5 (1.32), 541.1 (0.51)"}, "edge_eV": {"r²SCAN, whole hole": 531.47, "r²SCAN, half a hole": 531.15, "LAK, whole hole": 531.44}, "mean_energy_eV": {"r²SCAN, whole hole": 538.86, "r²SCAN, half a hole": 539.18, "LAK, whole hole": 538.82}}, "change_from_the_perfect_film_eV": {"edge": {"r²SCAN, whole hole": -1.09, "r²SCAN, half a hole": -1.55, "LAK, whole hole": -1.1}, "mean energy": {"r²SCAN, whole hole": 0.21, "r²SCAN, half a hole": 0.07, "LAK, whole hole": 0.21}}, "run_times": ["r²SCAN ground state, with core levels and field gradients, in VASP, 2 runs (167 to 168 atoms): 593 to 989 s each on 16 vCPUs (AMD EPYC, Intel Xeon).", "r²SCAN single point with a core hole, and its absorption at that density, in VASP, 2 runs (167 to 168 atoms): 1,550 to 2,258 s each on 16 vCPUs (AMD EPYC, Intel Xeon).", "r²SCAN single point with half a core hole, and its absorption at that density, in VASP, 2 runs (167 to 168 atoms): 1,528 to 1,571 s each on 16 vCPUs (AMD EPYC).", "LAK single point with a core hole, and its absorption at that density, in VASP, 2 runs (167 to 168 atoms): 1,939 to 2,290 s each on 16 vCPUs (AMD EPYC).", "LAK ground state, with core levels and field gradients, in VASP, 2 runs (167 to 168 atoms): 844 to 1,091 s each on 16 vCPUs (AMD EPYC, Intel Xeon)."]}